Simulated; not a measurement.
{"formula": "Li2MnSiO4", "space_group": "Pnma", "property": "effective masses", "method": {"name": "r²SCAN+U without spin–orbit coupling or phonons, as the bare bands' conductivity masses, averaged over each edge's carriers at 300 K", "program": "The DFT code and BoltzTraP2 26.3.1"}, "notes": ["A carrier's mass is the harmonic mean over directions.", "The distance to the next band is the least at one k-point, among the states within 0.1 eV of the edge.", "The masses are averaged over magnetic domains.", "The moments are held in their order, which a real crystal may have lost at 300 K. Another order, even of nearly the same energy, can halve or double a heavy mass.", "Values are capped at 50 mₑ. A heavier mass is only rough, and the interpolation's noise can make it far too light.", "These masses can depend strongly on the U, and with the same U two codes differed by a quarter in one of our tests. Real carriers in such a crystal may hop as small polarons, which are left out.", "The remaining notes are on the crystal's structure and ground state.", "In our tests on oxides of divalent Mn or Ni, the gap in r²SCAN with a U was mostly too narrow, by up to 1.8 eV.", "r²SCAN+U can choose the wrong magnetic order, or give one to a crystal that really has none."], "caution": "Some of these results are doubtful; see the notes after them.", "values": {"electron_mass_mₑ": 0.51, "electron_masses_by_direction_mₑ": {"along b": 0.5, "along c": 0.51, "along a": 0.53}, "electron_density_of_states_mass_mₑ": 0.51, "effective_density_of_conduction_states_at_300_K_per_cm3": 9e+18, "distance_to_the_next_conduction_band_of_its_spin_eV": 1.0, "hole_mass_mₑ": 22, "hole_masses_by_direction_mₑ": {"along a": 14, "along c": 18, "along b": "over 50"}, "hole_density_of_states_mass_mₑ": 14, "effective_density_of_valence_states_at_300_K_per_cm3": 1.3e+21, "distance_to_the_next_valence_band_of_its_spin_eV": 0.0}, "structure": {"cell": {"a": 10.697, "b": 6.31, "c": 5.009}, "sites": [["Li", "8d", 0.0874, 0.001, 0.1797], ["Mn", "4c", 0.1644, 0.25, 0.6795], ["Si", "4c", 0.3391, 0.25, 0.172], ["O", "4c", 0.1916, 0.25, 0.2674], ["O", "4c", 0.343, 0.25, 0.8453], ["O", "8d", 0.0912, 0.538, 0.7865]], "relaxed_in": "r²SCAN+U (U = 1.7 eV on Mn)", "starting_structure": "a calculated one from the Materials Project"}, "ground_state": {"method": "r²SCAN+U", "program": "dft", "energy_above_hull_meV_per_atom": 0, "magnetic_order": "antiferromagnetic"}, "notes_on_the_results": {"notes": ["Holes: 14.4 mₑ along a, 18.2 along c and 73 along b, with a harmonic mean of 21.7. Their density-of-states mass, with all bands and valleys, is 13.7 mₑ. At the edge's own wavevector, the next band of its spin lies 0.05 eV lower. Among the states within 0.1 eV of the edge, that vertical distance falls to zero.", "The magnetic cell is twice as large as the crystal's primitive cell. That folds the bands, so the next band can be the same one, brought from another wavevector."], "on_the_method": {"known_error": "We have no test on magnets or on bands as narrow as its holes', whose masses depend strongly on the functional and the U, and whose real carriers often hop as small polarons."}}, "run_times": {"this_property": ["r²SCAN+U single point with band energies, 7 runs (64 atoms, 60 k-points, spin-polarised): from 57 s (bands at 36 k-points) to 4.6 min (bands at 160 k-points) on 16 vCPUs (AMD EPYC), summing to 20 min.", "BoltzTraP2, band interpolation and Boltzmann transport (64 atoms, 18 bands, 270 irreducible k-points): 6 s on 4 vCPUs (AMD EPYC).", "Together these used 5.3 vCPU-hours."]}}